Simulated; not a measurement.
{"formula": "SrIrGaSn", "space_group": "R3m", "property": "Mössbauer parameters", "of": {"nucleus": "193Ir"}, "method": {"name": "r²SCAN", "program": "dft", "known_error": "These runs use's own PAW data, which differ from the ground state's."}, "notes": ["Spin–orbit coupling is left out, which can move the gradients at and beside Ir and Sn. In our tests it moved some heavy elements' by next to nothing, and Bi's in Bi₂Se₃ by over half.", "The line was fitted to shifts from −2.26 to +0.26 mm/s, so one outside that range may be further off."], "structure": {"cell": {"a": 4.383, "c": 17.395}, "sites": [["Sr", "3a", 0, 0, 0], ["Ir", "3a", 0, 0, 0.1944], ["Ga", "3a", 0, 0, 0.5518], ["Sn", "3a", 0, 0, 0.7997]], "relaxed_in": "r²SCAN", "starting_structure": "a calculated one from the Alexandria database"}, "values": {"sites": {"Ir": {"isomer_shift_mm_per_s": 0.27, "quadrupole_splitting_mm_per_s": 2.83, "Vzz_1e21_V_per_m2": 18.3, "asymmetry": 0, "Vzz_axis": "along c"}}}, "ground_state": {"method": "r²SCAN", "program": "dft", "energy_above_hull_meV_per_atom": 89, "magnetic_order": "none"}, "notes_on_the_results": {"notes": ["The parameters are for atoms at rest. Velocities are for the γ ray of 73 keV. The splitting has the sign of eQVzz, for the ground level's tabulated quadrupole moment Q of +751 mb (Stone, IAEA, INDC(NDS)-0833, 2021).", "By Löwdin's projections in the DFT code, Ir's d orbitals hold 8.20 electrons, and dxy + dx²−y² − (dxz + dyz)/2 − dz² is −0.13, with z along the axis of Vzz. These counts move charge from anions to cations, so they compare only between sites with like neighbours, and to about 0.03 electron. A positive imbalance makes Vzz more positive, but uneven p orbitals, which aren't counted, often outweigh it.", "The isomer shift is against Ir metal, from the density at the nucleus by a straight line that is fitted to the measured shifts of 7 sites. So few sites make the known error itself unsure, and five of them are complex ions, which we calculated in salts of our own choice."]}, "run_times": {"this_property": ["r²SCAN single point with electric field gradients (4 atoms, 12,800 k-points): 69 s on 4 vCPUs (Intel Xeon).", "r²SCAN single point with electric field gradients on a coarser k-mesh as a check (4 atoms, 5,324 k-points): 33 s on 4 vCPUs (Intel Xeon).", "r²SCAN single point (4 atoms, 2,560 k-points): 64 s on 4 vCPUs (Intel Xeon).", "Together these used 11 vCPU-minutes."]}}